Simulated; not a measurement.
{"step": "CHNH* → HCN* + H*", "face": "RuAl(110)", "about": "Part of a network of reactions for the thermal atomic layer deposition of RuAl on itself. The slab was cut from the crystal at rev-vdW-DF2's lattice (a = 2.993 Å), and is 6.3 Å thick, with its lowest 50% of atoms held and Al and Ru outermost. In rev-vdW-DF2 its surface energy is 42% above that of the lowest face that was tried, (100), at chemical potentials midway between those of the film's equilibria with its two neighbouring solids. In rev-vdW-DF2's tests of this slab with Cl, CO and an adatom, a finer k-mesh than the energies' moved an energy of adsorption by up to 0.007 eV (0.4%), a wider cell (where the site was the same) by 0.01 eV (0.6%), and more held layers by 0.05 eV (2.7%), where the percentages are of those energies' mean size. The clean slab has no moment in rev-vdW-DF2, but r²SCAN+rVV10 has a magnetic state that is 1 meV an atom lower, which isn't used.", "method": "Plane-wave PAW DFT in our DFT code. rev-vdW-DF2 made the structures and vibrations, from starts that learned potentials proposed, and r²SCAN+rVV10, optB88-vdW and RPBE are single points on those structures. optB88-vdW is close kin to rev-vdW-DF2, so their agreement shows little, and RPBE has no dispersion, so it binds large fragments too weakly. A star marks what is adsorbed. Each fragment is alone in its cell on a clean face, where a film that grows is crowded and rough. Energies are electronic, with no zero-point energy unless they say so. The slab is Al32Ru32, with its lowest 32 atoms held, in a cell of 1.01 nm² by 22.5 Å, with a dipole correction. Its k-mesh is 2×2 shifted for structures and 3×3 for energies, which are extrapolated from a Gaussian smearing of 0.2 eV. Each energy had a search for lower electronic states. rev-vdW-DF2's also tested for a magnet, and the other methods have spin only where it found one. Wavenumbers are with the slab held still, so by the reduced mass the stretch of a bond to one of its atoms is too low, by up to about half where that atom is much the lighter. Reactants and products are each at their lowest found, and apart, from runs that aren't among those timed here. Atoms count as bonded within 1.22 times the sum of their covalent radii plus 0.1 Å, and hollows of different stacking aren't told apart.", "search": "The learned potential PET-MAD began 18 scans and 40 guesses with the bonds half made, and refined the lowest, which it also tried at 24 other places. Another learned potential climbed from 32 copies of the lowest tops. DFT tried 1 of the lowest paths, and a lower one may exist. Moves between sites and conformers are taken to be faster than the step. One calculator jumped between all these structures, which is the likely cause of any warning on its trajectory's energy.", "known_errors": ["Against 15 barriers of small molecules on Ru, Rh, Ir and NiAl, derived from measurements (three are those of functionals that match molecular beams, one of them RPBE), the mean absolute error was 0.41 eV (46% of the mean size) in rev-vdW-DF2, 0.50 (55%) in r²SCAN+rVV10, 0.35 (39%) in optB88-vdW and 0.16 (18%) in RPBE. On average rev-vdW-DF2 put the 7 from the gas 0.56 eV (77%) too low, the 5 splittings on the surface 0.29 eV (31%) too low and the 3 recombinations 0.28 eV (22%) too high. In rev-vdW-DF2, 29 differences between them of over 0.2 eV (0.87 on average) were 58% off, and 86% had the right sign. So rev-vdW-DF2 missed our pass mark (0.2 eV and 25%, with differences under 50% off and 85% right in sign). RPBE met it. Trends between faces are barely tested. No measured case had a halogen, a precursor or a large ligand, or was on Mo or a silicide.", "A random 162 steps were searched again on PET-MAD alone, about three times as hard and from another seed. In rev-vdW-DF2 its top was over 0.1 eV lower (about 14% of a typical barrier) in 24, and that much higher in 11. Only 10 of the lower ones were converged saddles that lead to the products, and those were at most 0.5 eV lower.", "As a test of the program alone, VASP made r²SCAN+rVV10 single points on the same structures for 1099 steps of smaller fragments without spin. Its barriers differed from our DFT code's by a mean 0.004 eV (0.6% of their mean size), and by at most 0.03."], "outcome": "The top is a saddle that was converged on DFT's forces, with a negative curvature along its mode. DFT relaxations from its two sides gave the structures before and after it. Those could stop at 0.05 eV/Å, so either may be a shelf and no true minimum.", "top_above_the_reactants_eV": {"rev-vdW-DF2": 1.21, "r²SCAN+rVV10": 1.25, "optB88-vdW": 1.26, "RPBE": 1.23, "range": "0.05 eV, 4% of their mean size (0.05 eV without RPBE)"}, "reaction_energy_eV": {"rev-vdW-DF2": -0.33, "r²SCAN+rVV10": -0.47, "optB88-vdW": -0.28, "RPBE": -0.24, "range": "0.23 eV, 70% of their mean size (0.19 eV without RPBE)", "signs": "agree"}, "rates": {"about": "By transition-state theory, at kT/h over the highest in free energy of the top and the two sides, with no tunnelling, diffusion or count of equivalent paths. Where two fragments meet, a constant is per site, and is to be multiplied by both coverages. The adsorbate's atoms vibrate harmonically on a rigid slab, with imaginary modes and those under 50 cm⁻¹ raised to that, which understates the entropy of what is loosely bound.", "°C": [200, 300, 400], "forward": {"rev-vdW-DF2_zero_point_change_to_the_top_eV": -0.19, "rev-vdW-DF2_prefactor_over_the_top_at_300_°C_per_s": "1.6e+13", "log10_rate_constant_per_s": {"rev-vdW-DF2": [2.2, 4.2, 5.6], "r²SCAN+rVV10": [1.8, 3.9, 5.3], "optB88-vdW": [1.7, 3.8, 5.2], "RPBE": [2.0, 4.0, 5.5], "range": [0.5, 0.4, 0.4], "range_without_RPBE": [0.5, 0.4, 0.4]}}, "backward": {"rev-vdW-DF2_zero_point_change_to_the_top_eV": -0.04, "rev-vdW-DF2_prefactor_over_the_top_at_300_°C_per_s": "1.4e+13", "log10_rate_constant_per_s": {"rev-vdW-DF2": [-2.9, -0.1, 1.9], "r²SCAN+rVV10": [-4.8, -1.6, 0.6], "optB88-vdW": [-2.9, -0.1, 2.0], "RPBE": [-2.2, 0.5, 2.5], "range": [2.6, 2.1, 1.9], "range_without_RPBE": [1.9, 1.5, 1.4]}}}, "in_rev-vdW-DF2": {"apart": {"CHNH*": "C to 2 Ru; N to 1 Al and 1 Ru", "HCN*": "C to 1 Al and 2 Ru; N to 1 Al and 2 Ru", "H*": "H to 2 Ru"}, "along_the_path": {"before": {"eV_against_the_top_on_the_structures_mesh": -1.19, "parting_N3–H4_Å": 1.03, "bonded": "C to 2 Ru; N to 1 Al and 1 Ru"}, "top": {"eV_against_the_top_on_the_structures_mesh": 0.0, "parting_N3–H4_Å": 1.41, "bonded": "C to 1 Al and 2 Ru; N to 1 Al and 1 Ru; H to 1 Ru"}, "after": {"eV_against_the_top_on_the_structures_mesh": -1.45, "parting_N3–H4_Å": 3.05, "bonded": "C to 1 Al and 2 Ru; N to 1 Al and 2 Ru; H to 2 Ru"}}, "at_the_top": {"bonds_to_the_slab_Å": {"C1–Ru(s)": [2.01, 2.21], "C1–Al(s)": [2.54], "N3–Al(s)": [1.97], "N3–Ru(s)": [2.12], "H4–Ru(s)": [1.75]}, "own_bonds_Å": {"C1–H2": 1.1, "C1–N3": 1.36}, "bader_charge_e": -1.05, "bader_charges_e": {"C1": 0.04, "H2": 0.08, "N3": -1.22, "H4": 0.05}, "work_function_eV": {"clean": 4.91, "with_it": 4.82}, "d_band_centre_of_the_bonded_atoms_when_clean_eV": -0.83, "largest_move_of_a_slab_atom_Å": 0.21, "wavenumbers_cm-1": "1215i 141 311 358 439 530 704 744 1112 1167 1541 2991", "structure_Å": "C1 0.00 0.00 1.54; H2 0.53 -0.33 2.45; N3 -0.70 1.17 1.54; H4 0.18 2.27 1.52; Al(s) 1.71 -0.99 -0.05; Ru(s) 0.83 1.46 0.11; Ru(s) -0.91 -0.95 0.02; Al(s) -1.95 1.61 0.08"}}, "run_times": ["a search for a fragment's poses with the learned potential PET-MAD (68 atoms): 232 s on 16 vCPUs (Intel Xeon).", "a search for a step's saddles with the learned potential PET-MAD (68 atoms): 387 s on 16 vCPUs (Intel Xeon).", "rev-vdW-DF2 search for a saddle and its ends in our DFT code, with the learned potential PET-MAD choosing the steps (68 atoms): 464 s on 16 vCPUs (Intel Xeon).", "rev-vdW-DF2 relaxation of a slab in our DFT code (64 atoms): 22 s on 16 vCPUs (AMD EPYC).", "rev-vdW-DF2 single point on a slab in our DFT code, with a search for lower electronic states, 3 runs (64 to 68 atoms): 40 to 566 s each on 16 vCPUs (Intel Xeon).", "r²SCAN+rVV10 single point on a slab in our DFT code, with a search for lower electronic states, 2 runs (64 to 68 atoms): 60 to 123 s each on 16 vCPUs (AMD EPYC, Intel Xeon).", "optB88-vdW single point on a slab in our DFT code, with a search for lower electronic states, 2 runs (64 to 68 atoms): 61 to 63 s each on 16 vCPUs (Intel Xeon).", "RPBE single point on a slab in our DFT code, with a search for lower electronic states, 2 runs (64 to 68 atoms): 22 s each on 16 vCPUs (AMD EPYC, Intel Xeon).", "searches for saddles and their ends with a learned potential, and not DFT (68 atoms): 11 s on one shared H100.", "rev-vdW-DF2 force constants of an adsorbate by finite differences in our DFT code (68 atoms): 327 s on 16 vCPUs (AMD EPYC)."]}